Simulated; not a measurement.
{"formula": "CaNiGeN", "space_group": "P4/nmm", "property": "plasma frequency and Fermi velocity", "method": {"name": "r²SCAN", "program": "The DFT code and BoltzTraP2 26.3.1", "known_error": "In our tests on 28 metals, its plasma frequencies missed the measured ones by 13% in the median and were mostly too high, most of all in the magnets Fe and FeSn, at 1.7 and 2.6 times the measured."}, "notes": ["BoltzTraP2 interpolated the bands from 2717 irreducible k-points. The sums over the Fermi surface are at 300 K, without spin–orbit coupling. The plasma frequency is Drude's, unscreened. All electrons are taken to have one mean free path λ, which isn't calculated. Correlations that make electrons heavier are left out."], "structure": {"origin_choice": 2, "cell": {"a": 3.614, "c": 9.007}, "sites": [["Ca", "2c", 0.25, 0.25, 0.3708], ["Ni", "2a", 0.75, 0.25, 0], ["Ge", "2c", 0.25, 0.25, 0.8351], ["N", "2c", 0.25, 0.25, 0.6342]], "relaxed_in": "r²SCAN", "starting_structure": "a calculated one, made by putting other elements into a structure from the Materials Project or the Crystallography Open Database and relaxing it with the learned potential PET-OMat"}, "values": {"plasma_frequency_eV": 3.34, "rms_fermi_velocity_1e5_m_per_s": 5.13, "resistivity_times_mean_free_path_1e-16_ohm_m2": 23.9, "lowest_plasma_frequency_eV": 2.28, "highest_plasma_frequency_eV": 3.77, "resistivity_times_mean_free_path_along_best_axis_1e-16_ohm_m2": 19.2, "resistivity_times_mean_free_path_along_worst_axis_1e-16_ohm_m2": 46.3}, "ground_state": {"method": "r²SCAN", "program": "dft", "energy_above_hull_meV_per_atom": 0, "magnetic_order": "none"}, "notes_on_the_results": {"notes": ["The plasma frequency is 3.77 eV in the ab plane and 2.28 along c, with a root mean square of 3.34. On their own k-mesh, these sums have 0.24 states per eV and atom at the Fermi level.", "The resistivity times λ is 19.2 × 10⁻¹⁶ Ω m² in the ab plane and 46.3 along c, with a harmonic mean of 23.9."]}, "run_times": {"this_property": ["r²SCAN single point with band energies, 2 runs (8 atoms, 384 k-points): 14 s (bands at 72 k-points) and 18 s (bands at 165 k-points) on 4 vCPUs (AMD EPYC).", "r²SCAN single point with band energies, 8 runs (8 atoms, 384 k-points): from 8 s (bands at 320 k-points) to 22 s (bands at 1,359 k-points) on 16 vCPUs (AMD EPYC), summing to 1.8 min.", "BoltzTraP2, band interpolation and Boltzmann transport, 5 runs (8 atoms, 5 bands): from 5 s (72 irreducible k-points) to 50 s (2,717 irreducible k-points) on 4 vCPUs (AMD EPYC), summing to 73 s.", "Together these used 36 vCPU-minutes."]}}